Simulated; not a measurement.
{"formula": "Ti3SeCl7", "space_group": "P3", "property": "magnetic ground state among collinear orders", "method": {"name": "r²SCAN+U+rVV10 (U = 1.4 eV on Ti)", "program": "dft", "known_error": "On oxides and halides with a U in our tests, it told rightly whether a magnet has a net moment or is an antiferromagnet in 158 of 184, missed measured ordered moments by 0.3 μB on average, and gave an order to 10 of 11 that really have none. Its competing phases and elements may have used any of our builds. Put on one zero, their energies agreed within 0.13 meV per atom in nine of ten, but about one magnetic run in fifty ended in another state."}, "notes": ["The moments are spins alone, and a site's is that within a sphere whose radius is about 0.4 of its atom's shortest bond.", "In our tests on five chlorides and bromides, the gap in r²SCAN with a U was up to 1.5 eV too narrow.", "A U can give moments to a compound with one d electron that really has none, as it does the metal SrVO₃, and VO₂, whose ions really pair.", "With a U, an order of the d orbitals can distort a crystal far more than it really does."], "caution": "Some of these results are doubtful; see the notes after them.", "values": {"magnetic_order": "ferromagnetic", "kind_of_order_is_decided_in_this_method": false, "net_moment_μB_per_formula_unit": 3.0, "magnetisation_T": 0.13, "site_moments_μB": {"Ti": 0.82, "Se": -0.03}, "list_of_orders": [{"order": "parallel spins", "energy_meV_per_magnetic_atom": 0}, {"order": "spins opposed in none of the Ti–Ti pairs at 3.43 Å, none at 3.69 Å and all at 5.93 Å", "energy_meV_per_magnetic_atom": 0.7}, {"order": "spins opposed in none of the Ti–Ti pairs at 3.43 Å, 2/3 at 3.69 Å and none at 5.93 Å", "energy_meV_per_magnetic_atom": 1.8}, {"order": "spins opposed in none of the Ti–Ti pairs at 3.43 Å, 2/3 at 3.69 Å and all at 5.93 Å", "energy_meV_per_magnetic_atom": 2.4}]}, "structure": {"cell": {"a": 7.107, "c": 5.954}, "sites": [["Ti", "3d", 0.1595, 0.3195, 0], ["Se", "1a", 0, 0, 0.2667], ["Cl", "1b", "1/3", "2/3", 0.7569], ["Cl", "3d", 0.0112, 0.5022, 0.2188], ["Cl", "3d", 0.3246, 0.1701, 0.7636]], "relaxed_in": "r²SCAN+U+rVV10 (U = 1.4 eV on Ti)", "starting_structure": "a calculated one, made by putting other elements into a structure from the Materials Project or the Crystallography Open Database and relaxing it with the learned potential PET-OMat"}, "ground_state": {"method": "r²SCAN+U+rVV10", "program": "dft", "energy_above_hull_meV_per_atom": 10}, "notes_on_the_results": {"notes": ["Opposed spins lay about as low or lower in the rougher runs, and that order may not have been relaxed in the structure by which parallel spins then gained, so the kind of order isn't decided.", "By their coarse meshes of k-points, the list's energies can be several meV off.", "The crystal's relaxation began in space group P3m1 with 11 atoms in the primitive cell, and didn't keep that symmetry.", "This is the lowest state found from 15 collinear starts. The list's distances and energies, per Ti, are from rougher runs with fewer k-points, on the structure to which parallel spins first relaxed. With the two compared states relaxed and with the full k-points, the best other state (spins opposed in 2/3 of the pairs at 3.43 Å, 2/3 at 3.69 Å and none at 5.93 Å) lies 13.3 meV per Ti higher. The list leaves out further states, from +8.8 up.", "Parallel spins gain 16.5 meV per Ti by a distortion that changes the crystal's symmetry, to which an opposed order led.", "Another order, which lay 0.7 meV per Ti above parallel spins in the rougher runs, has no final run on this state's structure. So their lead may be smaller.", "The electrons with a U may settle in several states, and this is the lowest that a search found in this cell. The orbitals with a U have less symmetry than the starting structure, and the atoms were free to follow."]}}